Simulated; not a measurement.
{"material": "amorphous SiO₂/largely crystalline HfO₂ with an oxide layer of 75% P and 25% Nb", "family": "dipole layers between amorphous silica and largely crystalline hafnia", "design": {"dopant": "Nb", "codopant": "P", "share": 75}, "added_cations_1e14_per_cm2": {"Nb": 1.81, "P": 5.44}, "method": "Learned potentials made this structure. NEP89 quenched the two films, and PET-MAD relaxed them, and then, with every mass set to 25 u, melted the middle of the stack at 5000 K, held it at 3200 K for 4.5 ps, cooled it to 1400 K in 9 ps and then to 100 K, and relaxed it. r²SCAN at 500 eV (PAW, Γ point, dipole correction) then relaxed it for up to 12 steps, towards 0.12 eV/Å. Atoms tagged 0 stayed where the potentials put them, and those tagged 2 moved as one body. The undoped stacks' and crystalline oxides' values were calculated beforehand in the DFT code, with the same PAW files. A threshold shift is the vacuum step of a blank, which is the same stack with a layer of HfO₂, less this stack's. Each film's order is measured by the strongest Bragg peak of its outermost 12 cations, which is 1 in a perfect crystal. With only that many atoms, even a glass has a sizeable peak by chance. They are mostly atoms that are held during the melt, so either film can be less ordered nearer the layer. A cell counts only if a chain of bonds to oxygen joins the silica to the hafnia. By our own rule, a bond is within 1.25 times the sum of two covalent radii, or 3.1 Å for Ag, Cd, Hg, Tl, Pb, Bi and Po. This test wasn't applied to the blank's cells, or to those of the check against measurements. In trials with P alone, no chain of bonds joined the silica to the hafnia in 3 of 16 cells. The shift of such a cell is that of two separate faces with the oxide between them, and not of a bonded gate stack.", "check_against_measurements": "This method missed its check: for six elements, differences between mean shifts were 0.32 V off, where 0.25 was allowed and predicting no change gives 0.44. That supports a large change's direction, and not its size. The other quantities are unchecked. No measured shift was compared for Nb. No measured shift was compared for P.", "limits": "There is no silicon channel, gate metal or fixed charge, and the layer was put at the interface by hand. The potentials have no explicit long-range electrostatics. PET-MAD's energies favour large dipoles more than r²SCAN's do, so it probably exaggerates differences between layers. The slab's free faces can set its gap. The melt's height is fixed by an assumed volume for each oxide, which the added thickness mostly repeats.", "zero_of_the_shifts": "The blank only adds HfO₂ to HfO₂, which should shift nothing, yet its vacuum step lies 0.26 ± 0.05 V from that of the stack with no layer, for an unknown cause. So the zero of these shifts is unsure by about that much, and those from the blank were mostly more negative than the measured ones.", "threshold_shift_of_all_cells_V": {"mean": -0.595, "standard_error": 0.086, "cells": 114, "mean_from_the_stack_with_no_layer": -0.318}, "r2SCAN": {"vacuum_step_hafnia_less_silica_eV": 0.489, "slab_gap_eV": 2.048, "highest_filled_state_shares": {"Si": 0.0, "O": 0.95, "Hf": 0.05, "P": 0.0, "Nb": 0.0}, "lowest_empty_state_shares": {"Si": 0.01, "O": 0.32, "Hf": 0.01, "P": 0.02, "Nb": 0.65}, "threshold_shift_V": -2.355, "largest_force_left_eV_per_angstrom": 0.089, "dopants": {"Nb": {"effective_coordination_number": 3.93, "oxygen_bond_angstrom": 1.875, "share_of_its_oxygens_on_Si": 0.1, "share_of_its_oxygens_on_Hf": 0.5}, "P": {"effective_coordination_number": 3.94, "oxygen_bond_angstrom": 1.534, "share_of_its_oxygens_on_Si": 0.29, "share_of_its_oxygens_on_Hf": 0.54}}, "strongest_Bragg_peak_of_the_outermost": {"Hf": 1.0, "Si": 0.63}, "fewest_bonds_to_cut_to_part_the_films": 6, "Si_O_Si_bridges": 43, "oxygens_on_one_Si": 10, "O_O_bonds": 0}, "structure_from_the_learned_potentials": {"cell_angstrom": [10.5, 10.5, 30.0], "elements": "Si O O O O Si O Si O O O O O O O O Si O O O O Si Si O Si Si Si Si O O O O O O O O O Si O O O Si Si O O O Si O Si Si Si Si O O Si O O O O O O O Si Si O O Si Si O Si O O O O O O O Hf O O O O O O Hf Hf Hf Hf Hf Hf Hf O O Hf Hf Hf Hf Hf Hf Hf Hf Hf Hf O O O O O Hf O O O Hf O O Hf O O O O O O O O O O O O O Hf O O Hf O O O O O Hf O O O O O P O P O O P O O O P O O O O P O O Nb P O O O Nb O O O O O", "tags": "0000011001100101111111111000100010000001101111100111010010010100111111102211121211121211122221211111122122122111212211122212221222112222111221121111111111111111111111111111", "positions_angstrom": [[9.438, 1.567, 7.26], [3.667, 6.087, 7.42], [10.252, 8.343, 5.64], [7.912, 2.169, 7.413], [0.241, 3.894, 8.541], [0.724, 8.95, 11.364], [9.874, 0.252, 14.795], [0.986, 3.529, 7.168], [6.335, 0.138, 7.175], [6.789, 5.595, 11.409], [4.619, 10.22, 10.548], [3.45, 8.221, 8.943], [4.907, 9.695, 5.283], [1.175, 2.21, 10.687], [9.073, 8.654, 8.139], [0.622, 3.779, 12.757], [1.016, 5.308, 12.35], [6.957, 0.596, 11.513], [0.83, 5.438, 10.74], [3.931, 9.489, 12.962], [2.335, 8.673, 11.221], [6.258, 6.908, 10.593], [7.794, 1.494, 12.578], [5.068, 2.178, 11.513], [10.165, 4.968, 9.65], [6.342, 1.71, 7.53], [2.511, 9.424, 8.353], [1.383, 8.343, 5.843], [0.302, 9.224, 12.925], [2.467, 2.821, 7.29], [5.47, 8.047, 7.223], [5.261, 2.635, 6.714], [7.498, 3.054, 12.291], [9.355, 0.16, 6.48], [1.267, 4.969, 6.494], [10.402, 2.577, 6.404], [9.43, 6.233, 8.88], [3.481, 10.419, 5.695], [10.253, 1.352, 8.654], [2.024, 0.09, 9.313], [5.512, 6.459, 9.24], [2.72, 5.62, 6.173], [4.622, 9.762, 14.38], [9.02, 4.374, 10.678], [5.974, 1.64, 9.147], [5.09, 7.766, 11.38], [1.462, 2.492, 12.249], [7.583, 8.795, 5.894], [6.082, 9.27, 6.359], [5.653, 0.98, 10.58], [3.98, 8.984, 11.448], [9.069, 7.704, 9.451], [2.229, 6.995, 5.409], [0.116, 10.334, 10.773], [9.071, 9.065, 6.551], [2.196, 9.582, 5.124], [1.28, 1.191, 13.183], [1.453, 8.596, 7.449], [3.56, 4.339, 5.507], [7.614, 7.758, 10.206], [3.37, 10.364, 7.335], [10.26, 7.925, 10.564], [4.518, 7.212, 8.232], [3.714, 2.834, 6.194], [9.353, 1.139, 12.444], [8.465, 5.12, 13.344], [10.456, 0.274, 13.277], [7.942, 4.556, 11.881], [2.95, 3.743, 14.984], [0.75, 0.931, 9.808], [3.004, 2.9, 12.403], [3.457, 1.497, 5.264], [0.171, 9.797, 22.849], [3.675, 2.023, 23.057], [1.829, 8.367, 21.117], [5.407, 3.401, 21.318], [5.431, 0.571, 20.8], [7.174, 0.551, 24.438], [5.414, 8.528, 21.171], [7.17, 9.796, 22.851], [7.668, 0.561, 19.058], [3.173, 6.053, 19.722], [1.901, 3.491, 21.17], [5.422, 6.958, 24.869], [5.218, 7.288, 19.376], [3.673, 0.549, 24.436], [0.092, 2.837, 20.298], [6.95, 9.889, 20.697], [4.558, 2.262, 15.919], [1.922, 8.388, 23.333], [8.922, 3.141, 23.353], [8.92, 4.515, 24.822], [1.923, 1.701, 24.873], [9.32, 5.195, 17.683], [5.422, 8.388, 23.333], [0.351, 9.962, 20.802], [3.725, 4.369, 20.711], [7.123, 4.481, 20.768], [7.238, 8.047, 15.845], [1.891, 7.499, 19.223], [3.701, 10.102, 20.712], [7.171, 5.807, 24.448], [3.671, 5.808, 24.447], [0.19, 8.831, 19.079], [8.921, 6.956, 24.868], [5.42, 9.762, 24.8], [6.991, 8.383, 19.21], [1.92, 4.515, 24.822], [5.423, 3.139, 23.354], [7.548, 1.11, 14.186], [5.57, 5.815, 20.635], [6.826, 3.22, 19.26], [0.172, 5.807, 24.446], [3.857, 6.704, 15.279], [3.67, 4.547, 22.868], [0.173, 0.551, 24.436], [1.963, 0.522, 21.074], [1.35, 2.204, 18.774], [9.454, 3.366, 18.52], [0.171, 4.549, 22.867], [5.422, 4.516, 24.822], [7.172, 4.549, 22.867], [0.21, 6.273, 18.671], [0.172, 2.026, 23.058], [8.925, 9.76, 24.801], [1.921, 6.957, 24.867], [4.921, 4.248, 12.913], [3.672, 7.271, 23.052], [0.171, 7.27, 23.05], [8.922, 8.386, 23.334], [8.9, 3.513, 21.242], [8.291, 5.775, 19.51], [1.924, 3.14, 23.353], [8.923, 1.7, 24.875], [7.172, 7.27, 23.05], [7.174, 2.025, 23.059], [7.503, 4.335, 16.928], [6.549, 6.175, 15.558], [8.951, 7.69, 19.241], [5.425, 1.7, 24.876], [1.923, 9.762, 24.802], [5.152, 8.03, 17.034], [8.898, 8.742, 21.08], [3.667, 9.796, 22.848], [3.785, 7.873, 16.342], [3.678, 8.601, 19.295], [6.224, 5.124, 16.624], [9.756, 5.385, 15.524], [0.074, 6.308, 13.27], [8.495, 0.683, 15.39], [5.238, 4.226, 15.784], [3.534, 9.158, 15.505], [8.484, 7.225, 17.285], [2.83, 2.002, 18.519], [9.822, 1.089, 20.478], [2.502, 5.676, 12.908], [4.664, 0.854, 14.585], [3.658, 3.2, 19.028], [4.265, 3.485, 11.681], [8.65, 7.403, 14.438], [5.988, 8.953, 14.547], [7.634, 2.104, 18.117], [9.346, 6.062, 14.232], [6.078, 1.814, 17.027], [4.041, 4.293, 10.493], [3.416, 0.684, 18.957], [3.753, 5.09, 14.235], [7.954, 9.966, 16.096], [2.975, 1.965, 16.966], [5.579, 5.652, 17.878], [8.725, 1.833, 16.322], [2.592, 7.567, 17.206]]}, "structure_after_r2SCAN": {"cell_angstrom": [10.5, 10.5, 30.0], "elements": "Si O O O O Si O Si O O O O O O O O Si O O O O Si Si O Si Si Si Si O O O O O O O O O Si O O O Si Si O O O Si O Si Si Si Si O O Si O O O O O O O Si Si O O Si Si O Si O O O O O O O Hf O O O O O O Hf Hf Hf Hf Hf Hf Hf O O Hf Hf Hf Hf Hf Hf Hf Hf Hf Hf O O O O O Hf O O O Hf O O Hf O O O O O O O O O O O O O Hf O O Hf O O O O O Hf O O O O O P O P O O P O O O P O O O O P O O Nb P O O O Nb O O O O O", "tags": "0000011001100101111111111000100010000001101111100111010010010100111111102211121211121211122221211111122122122111212211122212221222112222111221121111111111111111111111111111", "positions_angstrom": [[9.438, 1.567, 7.26], [3.667, 6.087, 7.42], [10.252, 8.343, 5.64], [7.912, 2.169, 7.413], [0.241, 3.894, 8.541], [0.651, 8.934, 11.368], [9.683, 0.242, 14.795], [0.986, 3.529, 7.168], [6.335, 0.138, 7.175], [6.721, 5.592, 11.386], [4.53, 10.228, 10.452], [3.45, 8.221, 8.943], [4.907, 9.695, 5.283], [1.085, 2.183, 10.726], [9.073, 8.654, 8.139], [0.537, 3.8, 12.748], [0.912, 5.332, 12.342], [6.834, 0.571, 11.466], [0.756, 5.436, 10.729], [3.769, 9.58, 12.836], [2.247, 8.633, 11.146], [6.207, 6.916, 10.592], [7.681, 1.457, 12.528], [4.974, 2.213, 11.431], [10.122, 4.953, 9.645], [6.342, 1.71, 7.53], [2.511, 9.424, 8.353], [1.383, 8.343, 5.843], [0.249, 9.241, 12.923], [2.467, 2.821, 7.29], [5.47, 8.047, 7.223], [5.261, 2.635, 6.714], [7.416, 3.016, 12.207], [9.355, 0.16, 6.48], [1.267, 4.969, 6.494], [10.402, 2.577, 6.404], [9.43, 6.233, 8.88], [3.481, 10.419, 5.695], [10.253, 1.352, 8.654], [2.012, 0.102, 9.297], [5.474, 6.436, 9.243], [2.72, 5.62, 6.173], [4.378, 9.863, 14.289], [8.944, 4.359, 10.632], [5.937, 1.653, 9.12], [5.039, 7.799, 11.352], [1.356, 2.487, 12.29], [7.583, 8.795, 5.894], [6.082, 9.27, 6.359], [5.552, 0.992, 10.539], [3.891, 8.992, 11.366], [9.029, 7.691, 9.452], [2.229, 6.995, 5.409], [0.062, 10.292, 10.717], [9.071, 9.065, 6.551], [2.196, 9.582, 5.124], [1.12, 1.22, 13.25], [1.453, 8.596, 7.449], [3.56, 4.339, 5.507], [7.555, 7.753, 10.162], [3.37, 10.364, 7.335], [10.159, 7.903, 10.613], [4.518, 7.212, 8.232], [3.714, 2.834, 6.194], [9.23, 1.058, 12.4], [8.365, 5.067, 13.3], [10.326, 0.262, 13.307], [7.858, 4.525, 11.836], [2.678, 3.876, 14.844], [0.728, 0.913, 9.817], [2.92, 2.795, 12.416], [3.457, 1.497, 5.264], [-0.272, 9.88, 22.701], [3.232, 2.106, 22.909], [1.402, 8.455, 20.968], [4.962, 3.484, 21.149], [5.015, 0.647, 20.714], [6.731, 0.633, 24.29], [4.981, 8.608, 21.014], [6.726, 9.879, 22.703], [7.226, 0.624, 18.921], [2.811, 6.199, 19.553], [1.502, 3.573, 21.024], [4.978, 7.04, 24.721], [4.781, 7.398, 19.26], [3.23, 0.632, 24.288], [-0.313, 2.846, 20.223], [6.52, 9.972, 20.57], [4.2, 2.33, 15.831], [1.479, 8.471, 23.186], [8.48, 3.224, 23.205], [8.477, 4.598, 24.674], [1.48, 1.783, 24.725], [9.009, 5.228, 17.62], [4.979, 8.47, 23.185], [-0.105, 10.015, 20.662], [3.309, 4.487, 20.569], [6.699, 4.546, 20.629], [6.963, 8.05, 15.725], [1.488, 7.622, 19.078], [3.257, 10.233, 20.581], [6.728, 5.89, 24.3], [3.228, 5.89, 24.299], [-0.256, 8.88, 18.934], [8.478, 7.039, 24.72], [4.978, 9.844, 24.652], [6.596, 8.446, 19.072], [1.477, 4.598, 24.674], [4.98, 3.222, 23.206], [7.381, 1.084, 14.113], [5.169, 5.896, 20.478], [6.407, 3.318, 19.085], [-0.272, 5.889, 24.298], [3.5, 6.812, 15.196], [3.227, 4.63, 22.72], [-0.27, 0.633, 24.288], [1.481, 0.625, 20.895], [0.934, 2.316, 18.629], [9.062, 3.391, 18.427], [-0.272, 4.631, 22.719], [4.979, 4.598, 24.674], [6.729, 4.632, 22.719], [-0.129, 6.311, 18.573], [-0.271, 2.108, 22.91], [8.482, 9.843, 24.653], [1.478, 7.039, 24.719], [4.77, 4.263, 12.854], [3.229, 7.354, 22.904], [-0.272, 7.353, 22.902], [8.479, 8.469, 23.186], [8.464, 3.549, 21.093], [7.935, 5.814, 19.403], [1.481, 3.222, 23.205], [8.48, 1.782, 24.727], [6.729, 7.353, 22.902], [6.731, 2.108, 22.911], [7.212, 4.415, 16.759], [6.17, 6.215, 15.364], [8.519, 7.734, 19.147], [4.982, 1.782, 24.728], [1.48, 9.845, 24.654], [4.776, 8.115, 16.945], [8.466, 8.799, 20.953], [3.224, 9.878, 22.7], [3.424, 7.999, 16.226], [3.249, 8.756, 19.146], [5.928, 5.201, 16.505], [9.573, 5.442, 15.484], [-0.07, 6.321, 13.234], [8.282, 0.668, 15.351], [4.917, 4.273, 15.734], [3.237, 9.281, 15.36], [8.112, 7.227, 17.166], [2.418, 2.156, 18.374], [9.343, 1.12, 20.323], [2.4, 5.74, 12.818], [4.41, 0.954, 14.476], [3.204, 3.411, 18.805], [4.107, 3.475, 11.659], [8.414, 7.387, 14.323], [5.724, 9.03, 14.474], [7.274, 2.18, 18.015], [9.18, 6.078, 14.176], [5.743, 1.88, 16.871], [3.782, 4.257, 10.474], [3.067, 0.895, 18.88], [3.62, 5.179, 14.193], [7.727, 9.942, 16.025], [2.574, 2.033, 16.819], [5.312, 5.763, 17.747], [8.457, 1.832, 16.27], [2.188, 7.749, 17.046]]}, "notes_on_the_results": {"note": "This is one small cell. Its step scatters from cell to cell by 0.6 to 1.2 V, depending on the layer, so only the mean of many is a prediction. A state's shares are as the DFT code divides it among the atoms, and another division would give other shares. In 30 of the 114 cells in the mean, cutting 3 bonds or fewer would part the two films. The other 84 have a mean shift of −0.62 ± 0.10 V."}, "run_times": ["melt and quench of 2 cells with the learned potential PET-MAD, 64 runs (172 atoms): 2,128 to 6,033 s each on 4 vCPUs (AMD EPYC, Intel Xeon).", "r²SCAN relaxation, 127 runs (172 atoms): 105 to 955 s each on 16 vCPUs (AMD EPYC, Intel Xeon).", "HSE06 single point, 3 runs (172 atoms): 422 to 523 s each on 16 vCPUs (AMD EPYC, Intel Xeon)."]}